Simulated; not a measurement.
{"formula": "FeCu2", "space_group": "I4/mmm", "property": "magnetic ground state among collinear orders", "method": {"name": "r²SCAN", "program": "dft", "known_error": "On metals of V to Ni other than oxides and halides in our tests, it told rightly whether a magnet has a net moment or is an antiferromagnet in 82 of 96, made strong magnets' net moments 14% too large on average, and gave moments to 13 of 22 that have no magnetic order. Its competing phases and elements may have used any of our builds. Put on one zero, their energies agreed within 0.13 meV per atom in nine of ten, but about one magnetic run in fifty ended in another state."}, "notes": ["The moments are spins alone, and a site's is that within a sphere whose radius is about 0.4 of its atom's shortest bond.", "Moments that are too large can reverse the polarisation's sign, as they do in iron.", "r²SCAN puts the magnetic metals Cr, Fe and Co too low in energy beside many of their compounds, so one that has been made can seem unstable, most of all where that element is among its competing phases.", "In our tests r²SCAN made most magnetic metals' net moments too large, a few by over half. A weak moment can be several times too large, and even a large one may not be real."], "caution": "Some of these results are doubtful; see the notes after them.", "values": {"magnetic_order": "ferromagnetic", "kind_of_order_is_decided_in_this_method": true, "net_moment_μB_per_formula_unit": 2.87, "magnetisation_T": 0.96, "site_moments_μB": {"Fe": 2.94, "Cu": 0.03}, "spin_polarisation_at_fermi_level_percent": -49, "list_of_orders": [{"order": "parallel spins", "energy_meV_per_magnetic_atom": 0}, {"order": "spins opposed in none of the Fe–Fe pairs at 2.52 Å and all at 5.79 Å", "energy_meV_per_magnetic_atom": 11.2}, {"order": "spins opposed in 1/4 of the Fe–Fe pairs at 2.52 Å and 1/4 at 5.79 Å", "energy_meV_per_magnetic_atom": 127}, {"order": "spins opposed in 1/4 of the Fe–Fe pairs at 2.52 Å and 3/4 at 5.79 Å", "energy_meV_per_magnetic_atom": 138}, {"order": "spins opposed in all of the Fe–Fe pairs at 2.52 Å and half at 5.79 Å", "energy_meV_per_magnetic_atom": 445}]}, "structure": {"cell": {"a": 2.517, "c": 11.052}, "sites": [["Fe", "2a", 0, 0, 0], ["Cu", "4e", 0, 0, 0.3317]], "relaxed_in": "r²SCAN", "starting_structure": "a calculated one from the Alexandria database"}, "ground_state": {"method": "r²SCAN", "program": "dft", "energy_above_hull_meV_per_atom": 100}, "notes_on_the_results": {"notes": ["By their coarse meshes of k-points, the list's energies can be several meV off.", "The polarisation is averaged over about 0.1 eV, and is negative since it favours the minority spin.", "This is the lowest state found from ten collinear starts. The list's distances and energies, per Fe, are from rougher runs with fewer k-points, on the structure relaxed from parallel spins. With the two compared states relaxed and with the full k-points, the best other state lies 8.3 meV per Fe higher. The list leaves out further states, from +177 up."]}}